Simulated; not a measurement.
{"step": "Ru(CH2CHCHCH2)(PhEt)* → Ru(CH2CHCCH2)(PhEt)* + H*", "covered_by": "H*, 20 in the cell, or 11.8 a nm²", "abbreviations": {"PhEt": "ethylbenzene, C8H10"}, "face": "Ru(10-15)", "about": "Part of a network of reactions for the thermal atomic layer deposition of Ru on itself. The slab was cut from the crystal at rev-vdW-DF2's lattice (a = 2.711, c = 4.276 Å), and is 7.2 Å thick, with its lowest 50% of atoms held. It has narrow (0001) terraces, between steps of both close-packed sorts. In rev-vdW-DF2's tests of this slab with Cl, CO and an adatom, a finer k-mesh than the energies' moved an energy of adsorption by up to 0.01 eV (0.6%), a wider cell (where the site was the same) by 0.01 eV (0.6%), and more held layers by 0.13 eV (7.0%), where the percentages are of those energies' mean size.", "method": "Plane-wave PAW DFT in our DFT code. rev-vdW-DF2 made the structures and vibrations, from starts that learned potentials proposed, and r²SCAN+rVV10, optB88-vdW and RPBE are single points on those structures. optB88-vdW is close kin to rev-vdW-DF2, so their agreement shows little. RPBE has no dispersion, so it binds large fragments too weakly, to the slab and to each other. A star marks what is adsorbed. Energies are electronic, with no zero-point energy unless they say so. PET-MAD ran with D3 dispersion. The slab is Ru100, with its lowest 50 atoms held, in a cell of 1.69 nm² by 25 Å, with a dipole correction. Its k-mesh is 2×2 shifted for structures and 2×2 shifted for energies, which are extrapolated from a Gaussian smearing of 0.2 eV. Each energy had a search for lower electronic states. rev-vdW-DF2's also tested for a magnet, and the other methods have spin only where it found one. In a bond or a structure the slab's atoms are marked (s) and the layer's (l), and z is from the slab's highest atom under the layer alone. Atoms count as bonded within 1.22 times the sum of their covalent radii plus 0.1 Å, and hollows of different stacking aren't told apart. Wavenumbers are with the slab held still, so by the reduced mass the stretch of a bond to one of its atoms is too low, by up to about half where that atom is much the lighter. The layer is held still too, so the stretch of a heavy atom's bond to one of its light atoms can be several times too low. The layer's copies are spectators, and whatever the equation names is added to them. Every structure has that same count, which stay whole on the slab but are arranged anew, and its energy is taken against the layer alone, as its own search arranged it, which needn't be the lowest way. What is added can squeeze the spectators into the rest of a small cell, which can cost more than on a wide face at this coverage. Only a metal atom that is added, bare or in a complex, may bond to spectators, and not if one of its ligands is their like. Any other bond to one counts as another species, and so as another step. Whether such a layer would form, or last at a process's temperature, isn't tested here. Each reactant and product is at its lowest found, in a cell of its own with the whole layer. But Ru(CH2CHCHCH2)(PhEt)* was sought by landing the free molecule, so a lower form may lie behind a barrier. A path may pass through such a form, and the values still count from the given one.", "the_layer_alone_in_rev-vdW-DF2": {"copies_by_their_bonds": {"H to 3 Ru": 10, "H to 2 Ru": 10}}, "search": "The learned potential PET-MAD began 18 scans and 40 guesses with the bonds half made, tried tops in 64 further arrangements of the spectators, and refined the lowest. DFT tried 3 of its lowest paths, and a lower one may exist. Moves between sites, of the spectators too, are taken to be faster than the step.", "known_errors": ["Against 15 barriers of small molecules on Ru, Rh, Ir and NiAl, derived from measurements (three are those of functionals that match molecular beams, one of them RPBE), the mean absolute error was 0.41 eV (46% of the mean size) in rev-vdW-DF2, 0.50 (55%) in r²SCAN+rVV10, 0.35 (39%) in optB88-vdW and 0.16 (18%) in RPBE. On average rev-vdW-DF2 put the 7 from the gas 0.56 eV (77%) too low, the 5 splittings on the surface 0.29 eV (31%) too low and the 3 recombinations 0.28 eV (22%) too high. In rev-vdW-DF2, 29 differences between them of over 0.2 eV (0.87 on average) were 58% off, and 86% had the right sign. So rev-vdW-DF2 missed our pass mark (0.2 eV and 25%, with differences under 50% off and 85% right in sign). RPBE met it. Trends between faces are barely tested. No measured case had a halogen, a precursor or a large ligand, or was on Mo or a silicide.", "In all 26 whole reactions that were checked against tabulated enthalpies (of metal halides, carbonyls and RuO₄), all four methods put the way from the gaseous precursor to the film too far uphill, by a mean 1.6 to 1.9 eV a molecule (47% to 57% of the mean size). Their spread doesn't show this error, and how it's shared among the steps is unknown.", "That check is of clean faces. Among spectators only two values were checked, water's binding among O on Ru and CO's barrier to burning among O on Rh (with 0.44 of a layer, against the measured 0.5), and the mean absolute error was 0.18 eV (20% of the mean size) in rev-vdW-DF2, 0.33 (37%) in r²SCAN+rVV10, 0.18 (21%) in optB88-vdW and 0.27 (30%) in RPBE. These are too few for a pass.", "A lower arrangement may exist. A fragment that is no step's reactant has seldom had such a start.", "Of 161 random states and tops on covered faces, a search twice as long from another seed found one lower by over 0.1 eV for 29 (18%), by 1.12 eV at most, and only a higher one for 25. It found one for 1 of the 2 that had none.", "In 14 random cases with no spin in the narrower cells, VASP's r²SCAN+rVV10 gave the saddles' heights over their two ends within 0.008 eV of this program's on average (1.0% of their mean size), and 0.04 eV at worst."], "outcome": "The top is a saddle that was converged on DFT's forces, with a negative curvature along its mode. DFT relaxations from its two sides gave the structures before and after it. Those could stop at 0.05 eV/Å, so either may be a shelf and no true minimum.", "top_above_the_reactants_eV": {"covered": {"rev-vdW-DF2": 0.8, "r²SCAN+rVV10": 0.83, "optB88-vdW": 0.88, "RPBE": 0.86, "range": "0.08 eV, 9% of their mean size (0.08 eV without RPBE)"}}, "top_above_the_free_molecule_eV": {"covered": {"rev-vdW-DF2": -2.27, "r²SCAN+rVV10": -2.69, "optB88-vdW": -1.95, "RPBE": 0.9, "range": "3.59 eV, 184% of their mean size (0.74 eV without RPBE)", "signs": "differ, but only by RPBE's"}, "clean": {"rev-vdW-DF2": -4.59, "r²SCAN+rVV10": -5.13, "optB88-vdW": -4.37, "RPBE": -1.72}}, "rise_of_the_top_from_the_clean_face_eV": {"rev-vdW-DF2": 2.32, "r²SCAN+rVV10": 2.45, "optB88-vdW": 2.42, "RPBE": 2.63, "range": "0.31 eV, 13% of their mean size (0.13 eV without RPBE)", "signs": "agree"}, "entrance": "PET-MAD pressed the molecule through the layer onto the slab and lifted it off in several ways, and DFT relaxed only the highest point of the lowest one or two, with the height of its centre held and springs that keep its bonds from stretching far, which can raise it. A point whose layer then moved by over 0.8 Å is passed over, so the easiest way in may be lower. It lay 3.3 Å from the slab, and at -0.55 eV against the free molecule in rev-vdW-DF2. So no clear barrier over the gas was seen, but the potential may hide one further in.", "rates": {"about": "By transition-state theory, at kT/h over the highest in free energy of the top and the two sides, with no tunnelling, diffusion or count of equivalent paths. Where two fragments meet, a constant is per site, and is to be multiplied by both coverages. The adsorbate's atoms vibrate harmonically on a rigid slab, with imaginary modes and those under 50 cm⁻¹ raised to that, which understates the entropy of what is loosely bound. They leave out the layer's own vibrations and the entropy of its arrangements. The products apart have no energy here, so no rise to them is counted.", "°C": [200, 300, 400], "forward": {"rev-vdW-DF2_zero_point_change_to_the_top_eV": -0.18, "rev-vdW-DF2_prefactor_over_the_top_at_300_°C_per_s": "7.6e+12", "log10_rate_constant_per_s": {"rev-vdW-DF2": [6.2, 7.5, 8.3], "r²SCAN+rVV10": [5.9, 7.2, 8.1], "optB88-vdW": [5.4, 6.7, 7.7], "RPBE": [5.5, 6.9, 7.8], "range": [0.8, 0.8, 0.6], "range_without_RPBE": [0.8, 0.8, 0.6]}}, "from_the_gas": {"about": "Of an ideal gas that is trapped at every collision, and then either leaves or takes this step, on 15 sites a nm². It assumes a free way to where the path begins, which may be a ready hole in the layer, so the real chance may be orders of magnitude lower.", "collisions_per_site_and_s_at_10_Pa": [5000.0, 4500.0, 4200.0], "log10_chance_per_collision_if_the_way_in_is_free": {"rev-vdW-DF2": [0.0, 0.0, 0.0], "r²SCAN+rVV10": [0.0, 0.0, 0.0], "optB88-vdW": [0.0, 0.0, 0.0], "RPBE": [-13.5, -12.1, -11.0], "range": [13.5, 12.1, 11.0], "range_without_RPBE": [0.0, 0.0, 0.0]}}}, "in_rev-vdW-DF2": {"apart": {"Ru(CH2CHCHCH2)(PhEt)*": "Ru to 5 Ru; C to 1 Ru (×7)", "H*": "H to 2 Ru"}, "along_the_path": {"before": {"eV_against_the_top_on_the_structures_mesh": -0.64, "parting_C7–H8_Å": 1.1, "bonded": "Ru to 5 Ru; C to 1 Ru (×3); C to 2 Ru (×2)"}, "top": {"eV_against_the_top_on_the_structures_mesh": 0.0, "parting_C7–H8_Å": 1.71, "bonded": "Ru to 5 Ru; C to 1 Ru (×3); C to 2 Ru (×2); H to 1 Ru"}, "after": {"eV_against_the_top_on_the_structures_mesh": -0.05, "parting_C7–H8_Å": 2.15, "bonded": "Ru to 5 Ru; C to 1 Ru (×3); C to 2 Ru (×2); H to 1 Ru"}}, "at_the_top": {"bonds_to_the_slab_Å": {"Ru1–Ru(s)": [2.66, 2.68, 2.69, 2.71, 2.75], "C2–Ru(s)": [2.31], "C5–Ru(s)": [2.13], "C7–Ru(s)": [2.12, 2.13], "H8–Ru(s)": [1.64], "C22–Ru(s)": [2.2, 2.51], "C24–Ru(s)": [2.23]}, "own_bonds_Å": {"C2–C5": 1.43, "C5–C7": 1.45, "Ru1–C9": 2.22, "C7–C9": 1.46, "C12–C16": 1.53, "Ru1–C19": 2.23, "C16–C19": 1.5, "Ru1–C20": 2.27, "C19–C20": 1.43, "C20–C22": 1.48, "C22–C24": 1.44, "C24–C26": 1.43, "Ru1–C28": 2.32, "C19–C28": 1.42, "C26–C28": 1.41}, "bader_charge_e": -0.4, "bader_charges_e": {"Ru1": 0.34, "C2": -0.16, "C5": -0.09, "C7": -0.23, "C9": -0.15, "C12": 0.03, "C16": 0.06, "C19": -0.07, "C20": -0.11, "C22": -0.17, "C24": -0.09, "C26": -0.05, "C28": -0.08}, "work_function_eV": {"the_layer_alone": 5.53, "with_it": 4.37}, "wavenumbers_cm-1": "582i 31 60 77 109 118 125 137 155 175 187 209 211 230 252 283 286 324 342 363 398 410 420 472 510 524 535 571 592 635 649 713 728 767 796 838 840 854 867 891 893 903 926 936 959 965 1000 1008 1033 1038 1050 1067 1133 1165 1168 1218 1233 1257 1284 1302 1325 1345 1356 1366 1404 1416 1418 1441 1443 1449 1474 1894 2668 2806 2890 2939 2944 2956 2984 3005 3012 3015 3033 3075 3087 3096 3103", "to_the_nearest_spectators_Å": ["H11–H(l) 1.89", "H8–H(l) 1.95", "H23–H(l) 2.01"], "structure_Å": "Ru1 0.00 0.00 0.79; C2 3.72 -3.62 1.93; H3 2.85 -4.28 1.88; H4 4.61 -4.04 2.41; C5 3.52 -2.21 2.01; H6 4.29 -1.55 2.45; C7 2.36 -1.67 1.32; H8 2.76 -0.02 1.52; C9 0.94 -1.85 1.59; H10 0.69 -2.06 2.63; H11 0.47 -2.61 0.94; C12 -3.14 0.83 4.12; H13 -3.46 1.79 3.69; H14 -4.04 0.30 4.47; H15 -2.50 1.03 4.99; C16 -2.40 -0.01 3.07; H17 -3.08 -0.21 2.22; H18 -2.12 -1.00 3.48; C19 -1.18 0.69 2.55; C20 -1.24 1.73 1.58; H21 -2.23 1.98 1.17; C22 -0.25 2.83 1.54; H23 -0.68 3.86 1.65; C24 1.03 2.57 2.15; H25 1.69 3.39 2.42; C26 1.21 1.29 2.76; H27 2.19 1.05 3.17; C28 0.13 0.44 3.06; H29 0.28 -0.39 3.75; Ru(s) -0.74 1.22 -1.57; Ru(s) 0.56 -1.15 -1.58; Ru(s) -2.00 -0.99 -0.75; Ru(s) 1.17 2.26 -0.05; Ru(s) 2.51 -0.10 -0.10; Ru(s) 3.74 -2.49 -0.09; Ru(s) -0.10 4.68 -0.15; H(l) 0.93 -4.15 -0.06; H(l) 4.12 0.71 0.32; H(l) -1.06 5.72 1.01"}}, "doubts": ["Some of these results are doubtful; see the notes after them."], "notes_on_the_results": {"doubts": ["Ru(CH2CHCHCH2)(PhEt)* has a ring that lies on the surface, and holds its Ru by only one carbon, so it's well on the way to splitting.", "Ru(CH2CHCHCH2)(PhEt)* on the clean face has a ring that lies on the slab, and holds its Ru by only one carbon, so it's well on the way to splitting."]}, "run_times": ["a search for a fragment's layers with the learned potential PET-MAD (140 atoms): 1,670 s on 16 vCPUs (AMD EPYC).", "anneals by molecular dynamics, and relaxations with a learned potential, and not DFT (120 atoms): 63 s on one shared H100.", "relaxations with a learned potential, and not DFT (120 atoms): 1 s on one shared H100.", "rev-vdW-DF2 relaxation of a slab in our DFT code, 4 runs (120 atoms): 158 to 213 s each on 16 vCPUs (AMD EPYC).", "rev-vdW-DF2 single point on a slab in our DFT code, with a search for lower electronic states, 4 runs (120 to 149 atoms): 68 to 1,270 s each on 16 vCPUs (AMD EPYC, Intel Xeon).", "a search for a fragment's poses with the learned potential PET-MAD (129 atoms): 3,362 s on 16 vCPUs (Intel Xeon).", "a search for a step's saddles with the learned potential PET-MAD, 2 runs (129 to 149 atoms): 1,941 to 2,372 s each on 16 vCPUs (AMD EPYC).", "a search for a fragment's poses among spectators with the learned potential PET-MAD (149 atoms): 2,726 s on 16 vCPUs (Intel Xeon).", "rev-vdW-DF2 search for a saddle and its ends in our DFT code, with the learned potential PET-MAD choosing the steps (149 atoms): 2,030 s on 16 vCPUs (AMD EPYC).", "r²SCAN+rVV10 single point on a slab in our DFT code, with a search for lower electronic states, 2 runs (120 to 149 atoms): 395 to 438 s each on 16 vCPUs (AMD EPYC).", "optB88-vdW single point on a slab in our DFT code, with a search for lower electronic states, 2 runs (120 to 149 atoms): 85 to 147 s each on 16 vCPUs (AMD EPYC, Intel Xeon).", "RPBE single point on a slab in our DFT code, with a search for lower electronic states, 2 runs (120 to 149 atoms): 60 to 63 s each on 16 vCPUs (AMD EPYC).", "rev-vdW-DF2 force constants of an adsorbate by finite differences in our DFT code, 5 runs (149 atoms): 1,162 to 4,473 s each on 16 vCPUs (AMD EPYC, Intel Xeon)."]}